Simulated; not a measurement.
{"formula": "Cr2Ru5Ir", "space_group": "Amm2", "property": "Mössbauer parameters", "of": {"nucleus": "99Ru"}, "method": {"name": "r²SCAN", "program": "dft", "known_error": "In our tests its isomer shifts missed 11 measured ones by 0.06 mm/s on average, of a range of 1.9."}, "notes": ["The parameters are for atoms at rest. Velocities are for the γ ray of 89.4 keV. The coupling is eQVzz, for the excited level's tabulated quadrupole moment Q of +231 mb (Stone, IAEA, INDC(NDS)-0833, 2021). A site's number counts its element's sites in the structure's order.", "The hyperfine field rests on the calculated magnetic order, leaves out its orbital and dipolar parts, which can be as large, and isn't given as a value. In our tests on two oxides, with parallel spins, it was 0.9 and 2.9 times the measured one.", "The isomer shift is against Ru metal, from the density at the nucleus by a straight line that is fitted to the measured shifts of 11 sites. Four of those are complex ions, which we calculated in salts of our own choice. We haven't compared this nucleus's calculated couplings with measured ones.", "Spin–orbit coupling is left out, which can move the gradients at and beside Ir. In our tests it moved some heavy elements' by next to nothing, and Bi's in Bi₂Se₃ by over half.", "The gradients are those of the magnetic state, whose order, uneven filling of the orbitals or slight distortion can give a site a gradient or an asymmetry that the structure's symmetry forbids.", "The remaining notes are on the crystal's structure and ground state.", "r²SCAN puts the magnetic metals Cr, Fe and Co too low in energy beside many of their compounds, so one that has been made can seem unstable, most of all where that element is among its competing phases.", "r²SCAN can give a metal moments that are too large, or that the real one lacks, and can choose the wrong order."], "values": {"sites": {"Ru1": {"isomer_shift_mm_per_s": 0.03, "quadrupole_coupling_mm_per_s": -0.03, "Vzz_1e21_V_per_m2": -0.35, "asymmetry": 0.77, "Vzz_axis": "along c", "contact_hyperfine_field_T": null}, "Ru2": {"isomer_shift_mm_per_s": 0.01, "quadrupole_coupling_mm_per_s": 0.04, "Vzz_1e21_V_per_m2": 0.53, "asymmetry": 0.33, "Vzz_axis": "at 80° to its shortest bond (to Cr)", "contact_hyperfine_field_T": null}, "Ru3": {"isomer_shift_mm_per_s": 0.01, "quadrupole_coupling_mm_per_s": -0.07, "Vzz_1e21_V_per_m2": -0.93, "asymmetry": 0.25, "Vzz_axis": "at 54° to its shortest bond (to Cr)", "contact_hyperfine_field_T": null}}, "mean_isomer_shift_mm_per_s": 0.02}, "structure": {"cell": {"a": 4.272, "b": 5.395, "c": 9.356}, "sites": [["Cr", "2a", 0, 0, 0], ["Cr", "2b", 0.5, 0, 0.3337], ["Ru", "2a", 0, 0, 0.4998], ["Ru", "4d", 0, 0.247, 0.2512], ["Ru", "4e", 0.5, 0.2474, 0.0843], ["Ir", "2b", 0.5, 0, 0.8356]], "relaxed_in": "r²SCAN", "starting_structure": "a calculated one from the Open Quantum Materials Database"}, "ground_state": {"method": "r²SCAN", "program": "dft", "energy_above_hull_meV_per_atom": 30, "magnetic_order": "ferrimagnetic"}, "notes_on_the_results": {"notes": ["At Ru1 the calculation gives a contact hyperfine field of +5.2 T, counted as positive along the crystal's net spin moment.", "At Ru2 the calculation gives a contact hyperfine field of +4.8 T, counted as positive along the crystal's net spin moment.", "At Ru3 the calculation gives a contact hyperfine field of +4.3 T, counted as positive along the crystal's net spin moment.", "By Löwdin's projections, Ru1's d orbitals hold 7.25 electrons, and dxy + dx²−y² − (dxz + dyz)/2 − dz² is +0.03, with z along the axis of Vzz; Ru2's d orbitals hold 7.24 electrons, and dxy + dx²−y² − (dxz + dyz)/2 − dz² is −0.02, with z along the axis of Vzz; Ru3's d orbitals hold 7.24 electrons, and dxy + dx²−y² − (dxz + dyz)/2 − dz² is +0.03, with z along the axis of Vzz. These counts move charge from anions to cations, so they compare only between sites with like neighbours, and to about 0.03 electron. A positive imbalance makes Vzz more positive, but uneven p orbitals, which aren't counted, often outweigh it."]}, "run_times": {"this_property": ["r²SCAN single point with electric field gradients, 2 runs (8 atoms, spin-polarised): 92 s (1,728 k-points) and 2.7 min (3,510 k-points) on 16 vCPUs (AMD EPYC).", "r²SCAN single point (8 atoms, 864 k-points, spin-polarised): 60 s on 16 vCPUs (AMD EPYC).", "Together these used 84 vCPU-minutes."]}}